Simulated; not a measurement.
{"formula": "Mg3Al2N4", "space_group": "C2/c", "property": "electric field gradients and quadrupole couplings", "method": {"name": "r²SCAN", "program": "dft", "known_error": "In our tests on 74 crystals, 83 quadrupole couplings of various elements lay typically 10% from the measured ones, and within 25% four times in five, though small ones can be far off."}, "notes": ["The gradients are for atoms at rest. Vzz is the tensor's principal value of largest size. A coupling is the size of eQVzz/h, for the isotope's tabulated quadrupole moment Q (Stone, IAEA, INDC(NDS)-0833, 2021). A site's number counts its element's sites in the structure's order.", "The remaining notes are on the crystal's structure and ground state.", "The gap in r²SCAN is typically 20 to 30% too narrow, by our tests."], "caution": "Some of these results are doubtful; see the notes after them.", "values": {"sites": {"Mg1": {"Vzz_1e21_V_per_m2": 0.46, "asymmetry": 0.67, "isotope": "25Mg", "quadrupole_coupling_size_MHz": 2.2, "highest_NQR_line_MHz": 0.615}, "Mg2": {"Vzz_1e21_V_per_m2": -2.47, "asymmetry": 0.21, "isotope": "25Mg", "quadrupole_coupling_size_MHz": 11.9, "highest_NQR_line_MHz": 3.53}, "Al": {"Vzz_1e21_V_per_m2": 1.41, "asymmetry": 0.87, "Vzz_axis": "at 87° to its shortest bond (to N)", "isotope": "27Al", "quadrupole_coupling_size_MHz": 4.99, "highest_NQR_line_MHz": 1.35}, "N1": {"Vzz_1e21_V_per_m2": -0.67, "asymmetry": 0.75, "isotope": "14N", "quadrupole_coupling_size_MHz": 0.331, "highest_NQR_line_MHz": 0.311}, "N2": {"Vzz_1e21_V_per_m2": 0.85, "asymmetry": 0.91, "isotope": "14N", "quadrupole_coupling_size_MHz": 0.421, "highest_NQR_line_MHz": 0.412}}}, "structure": {"cell": {"a": 9.879, "b": 7.23, "c": 5.436, "beta": 90.19}, "sites": [["Mg", "4e", 0, 0.0986, 0.25], ["Mg", "8f", 0.1121, 0.3748, 0.0308], ["Al", "8f", 0.19, 0.1241, 0.6067], ["N", "8f", 0.1195, 0.3364, 0.4348], ["N", "8f", 0.1419, 0.0909, 0.9338]], "relaxed_in": "r²SCAN", "starting_structure": "a calculated one from the Alexandria database"}, "ground_state": {"method": "r²SCAN", "program": "dft", "energy_above_hull_meV_per_atom": 97, "magnetic_order": "none"}, "notes_on_the_results": {"notes": ["By Löwdin's projections, Al's p orbital along the axis of Vzz holds 0.56 electrons, and the two across it 0.54 each on average. These counts move charge from anions to cations, so they compare only between sites with like neighbours, and to about 0.03 electron. In our tests an imbalance of under 0.2 electron followed the gradient poorly.", "Where the asymmetry is near 1, Vzz's sign and axis say little."]}, "run_times": {"this_property": ["r²SCAN single point with electric field gradients (18 atoms, 192 k-points): 4 s on 16 vCPUs (AMD EPYC).", "r²SCAN single point (18 atoms, 192 k-points): 7 s on 16 vCPUs (AMD EPYC).", "Together these used 2.9 vCPU-minutes."]}}